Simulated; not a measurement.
{"title": "A matched pair for the selective deposition of HfO₂: HfCl₄, with Et₂S as the inhibitor, on W(110) and on Si₃N₄", "precursor": "HfCl₄ [hafnium tetrachloride]", "inhibitor": "Et₂S [diethyl sulfide]", "co-reactant": "H₂O [water]", "series": ["Selective deposition: each precursor, after Et₂S [diethyl sulfide], on two surfaces. The first is bare W(110), and the second is amorphous Si₃N₄ with 4.3 NH₂ and 4.3 NH per nm²", "Selective deposition: HfCl₄ [hafnium tetrachloride], after each inhibitor, on two surfaces. The first is bare W(110), and the second is amorphous Si₃N₄ with 4.3 NH₂ and 4.3 NH per nm²"], "method": "Plane-wave PAW DFT, on periodic slabs. Learned potentials quenched any glass and proposed the poses and paths, and r²SCAN+rVV10 refined the lowest, so it gives the structures, bond lengths and charges. The other functionals' energies are single points on those structures, with hybrids only where the slab has a gap. A lower pose or path may exist, and only a few sorts of first reaction were searched. On a layer those were up to three sorts at what is left of the surface, and one attack on the inhibitor.", "known_errors": "Such calculations failed our test of whether they predict a measured selectivity. A kinetic rule, which we fixed beforehand, turned their energies into a call of growth on one surface, on the other, or with no selectivity. It was right for 22 of 50 published cases (44%), where always saying “no selectivity” is right for 25. Of the 25 selective cases it got 6 and had 3 backwards, and it called 9 of the other 25 selective. Where all the functionals agreed it was right for 19 of 38. On 24 further cases it got 11, as does that same guess. This tests the slabs, the energies and that rule together, and says nothing of any one energy's accuracy. The simpler comparisons of rates that are given here weren't tested themselves, and neither they nor the methods' agreement should be read as a forecast of whether or where a film grows. Each surface is one small, ideal patch, which is taken to stay as it is. A rate is that of the most reactive site that was found, however scarce, so a face with few such sites can seem as reactive as one with many. Steps, grain boundaries, dirt, later reactions, the precursor's decomposition in the gas and the growth of nuclei are left out, so a ratio of first steps' rates isn't a film's selectivity. This method's transition states missed our check against measurements: r²SCAN+rVV10 put 18 of 19, mostly of small molecules on silicon and metals, lower against the gas than experiments do, and was off by 0.38 eV on average (76% of their mean size, or 3.7 decades in a rate at 250 °C), and rev-vdW-DF2 by 0.30 eV (59%). A second check judged r²SCAN+rVV10's mean errors by pass marks that we fixed beforehand. Its measurements are mostly of small molecules, and its desorptions mostly of weakly bound ones, near 200 K. The 55 free-energy barriers to desorption from metals were 22% off, mostly too high, which passes, but is no better than guessing one value for all (rev-vdW-DF2 was 30% off, mostly too low, and misses). Without Au and Ag r²SCAN+rVV10's error is 32%, which would miss. The 31 on bare oxides and graphite were 18% off, which passes (rev-vdW-DF2 was 29% off, and misses). The 20 prefactors of desorption were 1.5 decades off, mostly too high, which only just passes, but is no better than guessing one value for all. The 16 free-energy barriers to a first reaction on metals were 26% off, mostly too low, which misses (rev-vdW-DF2 was 26% off, mostly too low, and misses). The 14 free-energy barriers to a layer's decomposition on metals were 51% off, mostly too high, which misses, and is no better than guessing one value for all (rev-vdW-DF2 was 50% off, and misses). The worst was four times too high, in a perfect layer that left its fragments no free site, and 3 more layers gave no value. The 10 chances that a precursor reacts at a collision were 4.2 decades off, too high in 8, which misses, and is no better than guessing one value for all (rev-vdW-DF2 was 4.0 decades off, too high in 8, and misses). About half of those references are our estimates from the dose that saturates a face, whereas the calculation is for its best site. The 12 chances that H₂ or CH₄ reacts at a collision with a metal were 1.6 decades off, too high in 12, which passes (rev-vdW-DF2 was 1.0 decades off, too high in 10, and passes). The 43 full layers' densities were 27% off, which misses. On metals the outcome was right for 42 of 43 molecules that react on heating, and 18 of 27 that leave whole, which misses. Another 5 of its slowest cases hadn't ended. No rate was checked for a precursor of Mo, Ru or Hf, on a native oxide, or for any precursor on a layer. The Si₃N₄ slab isn't in its lowest form. The values here count from the slab as it was prepared, unless they say otherwise.", "definitions": "Energies are electronic ones, in eV, with no zero-point term. A binding energy, a top and a reaction energy count from the surface and the molecule apart, and are negative where they lie lower. A reaction's top is its highest saddle, or what stands in for one, and its products may lie higher still. Its barrier is that top above the whole molecule's bound state, as it's given. No barrier was searched between that state and the gas or a path's start, so the desorption barrier is taken as the binding's size. A reaction's values are those of the site where its path was followed, and its product may lie lower at another. A table of the fastest reaction's rates takes each method's own fastest at each temperature. But on a layer each reaction's way in from the gas was followed too, and gives the top where it's the harder step. A layer's loss counts from the intact layer, with any co-reactant apart. It's that of one of the better-held molecules, so a weaker one may go sooner, and the last ones later. A method that has no value for it is given r²SCAN+rVV10's in the fates. Those and the uptakes are a freshly dosed layer's, before any co-reactant. A star marks what is bound to the surface, and ·H a molecule or ligand that has taken up a hydrogen.", "rates": {"about": "Rates are by transition-state theory, from each named method's energies on r²SCAN+rVV10's structures, with a value for each temperature. The spread is the range of the methods' logarithms. rev-vdW-DF2 and optB88-vdW are close kin, so their agreement shows little. Gases are ideal, with their translation, rigid rotation, symmetry number and spin. Calculated vibrations are r²SCAN+rVV10's harmonic ones, of the whole molecule and of the surface's light atoms that it engages. A small imaginary one counts as real, and any under 50 cm⁻¹ is raised to that. Vibrations from the clean face are r²SCAN+rVV10's harmonic ones for the same sort of state without the inhibitor, so they leave out any entropy that crowding takes. Estimated vibrations come from a rule of ours, which turns a gas's rigid motions into soft vibrations and is fitted to calculated ones, so their prefactors are only typical ones. On 919 calculated states, most of them outside that fit, it misses the free energy's thermal part by 12% on average (about 13-fold in a rate at 280 °C), and by far more with bulky ligands, so it's shifted to match a like calculated state where there is one. Every site is taken to cover 0.2 nm², to match the calculated one, to ignore its neighbours and to trap each molecule that strikes it while it's empty. Desorption follows from that by detailed balance. “At once” marks a constant over kT/h, about 10¹³ s⁻¹, where this theory fails and no spread is given. A reaction's rate is how fast an unreacted site is converted for good, if that were its only reaction. A product can fall back until its by-product leaves, or until a further step uses it up, which is assumed to take a second. Only the time that a site spends unreacted is counted, so a rate can exceed that step's. A layer's group that leaves as a molecule counts as lost only once it's in the gas. An H atom that splits off an arriving molecule on a metal is assumed not to return. The rate includes the wait for a molecule, so it can't exceed the collisions, and methods that all reach that limit may still differ on the barrier. Tunnelling, other conformers and a weakly bound molecule's free gliding are left out, so the spread isn't the whole error. These are single steps on an ideal face, and not rates of growth.", "celsius": [150, 250, 350], "pressures_Pa": {"precursor": 10, "inhibitor": 100, "co-reactant": 100}}, "surfaces": {"W(110)": {"is": "bare W(110)", "work_function_eV": {"r²SCAN+rVV10": 4.99}}, "Si₃N₄": {"is": "amorphous Si₃N₄ with 4.3 NH₂ and 4.3 NH per nm²", "note": "This is one patch of 1.2 nm² of one glass, whose sites differ from each other and from other patches'. Its top has tetrahedra that share an edge, which may be unusually reactive.", "slab's_band_edges_from_the_vacuum_eV": {"r²SCAN+rVV10": {"highest_filled": -4.53, "lowest_empty": -0.76}, "HSE06-D3(BJ)": {"highest_filled": -5.15, "lowest_empty": -0.75}}}}, "precursor_on_the_clean_surfaces": {"W(110)": {"cell": "1.13 nm², 64 atoms before the gas, 3×3 k-points and 510 eV", "whole_molecule": {"held_by": "4 bonds between its Hf and the face's W and 3 bonds between its Cl and the face's W", "shortest_distances_Å": {"its Hf to the face's W": 2.76, "its Cl to the face's W": 2.51}, "its_most_stretched_bond": "Hf–Cl, by 10%", "bader_charge_of_the_bound_molecule_e": -0.65, "binding_energy_eV": {"r²SCAN+rVV10": -3.09, "rev-vdW-DF2": -2.74, "optB88-vdW": -2.7, "spread": "0.39 eV (13%)"}, "vibrations": "calculated", "desorption": {"log10_prefactor_per_second_at_250_C": 17.4, "log10_rate_constant_per_second": {"r²SCAN+rVV10": [-18.1, -11.3, -6.7], "rev-vdW-DF2": [-14.0, -8.0, -3.9], "optB88-vdW": [-13.5, -7.6, -3.6], "spread": [4.6, 3.7, 3.1]}}}, "fastest_reaction_by_r²SCAN+rVV10_at_250_C": {"equation": "HfCl₄ → HfCl₃* + Cl*", "doubts": ["Some of these results are doubtful; see the notes after them."], "sort": "scission of its Hf–Cl bond", "lengths_at_its_top_Å": {"Hf–Cl, parting": 3.27}, "bader_charge_of_the_gas's_atoms_at_its_end_e": -1.16, "reaction_energy_eV": {"rev-vdW-DF2": -2.66, "optB88-vdW": -2.48}, "vibrations": "calculated", "log10_prefactor_per_second_at_250_C": 12.2, "notes_on_the_results": {"doubts": ["By r²SCAN+rVV10 at 250 °C its product mostly falls back, so its rate rests on the assumed further step, and would be higher if that is quicker, as when its parts move apart on the metal or one of them desorbs."]}}}, "Si₃N₄": {"cell": "1.16 nm², 105 atoms before the gas, 1×1 k-points and 510 eV", "whole_molecule": {"held_by": "2 bonds between its Hf and the face's N and 1 hydrogen bond between its Cl and the face's H", "shortest_distances_Å": {"its Hf to the face's N": 2.32, "its Cl to the face's H": 2.37}, "its_most_stretched_bond": "Hf–Cl, by 7%", "bader_charge_of_the_bound_molecule_e": -0.2, "binding_energy_eV": {"r²SCAN+rVV10": -2.08, "rev-vdW-DF2": -1.84, "optB88-vdW": -2.03, "HSE06-D3(BJ)": -2.35, "ωB97M-V": -2.29, "spread": "0.51 eV (25%)"}, "vibrations": "calculated", "desorption": {"log10_prefactor_per_second_at_250_C": 17.7, "log10_rate_constant_per_second": {"r²SCAN+rVV10": [-5.6, -1.1, 1.9], "rev-vdW-DF2": [-2.8, 1.1, 3.8], "optB88-vdW": [-5.0, -0.7, 2.3], "HSE06-D3(BJ)": [-8.9, -3.8, -0.3], "ωB97M-V": [-8.2, -3.2, 0.1], "spread": [6.1, 4.9, 4.1]}}}, "fastest_reaction_by_r²SCAN+rVV10_at_250_C": {"equation": "N–H* + HfCl₄ → N–HfCl₃* + HCl", "sort": "exchange of its Cl with the face's N–H", "lengths_at_its_top_Å": {"N–H, parting": 1.52, "Hf–Cl, parting": 4.18, "Hf–N, forming": 2.13}, "reaction_energy_with_the_by_product_in_the_gas_eV": {"r²SCAN+rVV10": -0.81, "rev-vdW-DF2": -0.64, "optB88-vdW": -0.76, "HSE06-D3(BJ)": -1.02, "ωB97M-V": -0.99, "spread": "0.38 eV (47%)"}, "desorption_barrier_of_the_by_product_eV": {"r²SCAN+rVV10": 0.48, "rev-vdW-DF2": 0.44, "optB88-vdW": 0.48, "HSE06-D3(BJ)": 0.49, "ωB97M-V": 0.37, "spread": "0.12 eV (25%)"}, "vibrations": "calculated", "log10_prefactor_per_second_at_250_C": 12.0}}}, "inhibitor_on_the_clean_surfaces": {"W(110)": {"cell": "1.13 nm², 64 atoms before the gas, 3×3 k-points and 510 eV", "whole_molecule": {"held_by": "2 bonds between its S and the face's W", "shortest_distances_Å": {"its S to the face's W": 2.43}, "bader_charge_of_the_bound_molecule_e": -0.19, "binding_energy_eV": {"r²SCAN+rVV10": -2.49, "rev-vdW-DF2": -2.16, "optB88-vdW": -2.11, "spread": "0.38 eV (15%)"}, "vibrations": "calculated", "desorption": {"log10_prefactor_per_second_at_250_C": 17.4, "log10_rate_constant_per_second": {"r²SCAN+rVV10": [-11.3, -5.8, -2.1], "rev-vdW-DF2": [-7.4, -2.7, 0.5], "optB88-vdW": [-6.8, -2.1, 1.0], "spread": [4.5, 3.7, 3.1]}}}, "fastest_reaction_by_r²SCAN+rVV10_at_250_C": {"equation": "Et₂S → C₄H₉S* + H*, by C–H scission", "doubts": ["Some of these results are doubtful; see the notes after them."], "sort": "scission of one of its C–H bonds", "lengths_at_its_top_Å": {"C–H, parting": 1.49}, "bader_charge_of_the_gas's_atoms_at_its_end_e": -1.18, "reaction_energy_eV": {"r²SCAN+rVV10": -3.24, "rev-vdW-DF2": -2.73, "optB88-vdW": -2.55, "spread": "0.69 eV (21%)"}, "vibrations": "calculated", "log10_prefactor_per_second_at_250_C": 12.2, "notes_on_the_results": {"doubts": ["Its reaction energy is that of a lower form of the product, to which no way was calculated."]}}, "other_reactions": [{"equation": "Et₂S → C₂H₅S* + C₂H₅*", "r²SCAN+rVV10": {"reaction_energy_eV": -3.75}}]}, "Si₃N₄": {"cell": "1.16 nm², 105 atoms before the gas, 1×1 k-points and 510 eV", "whole_molecule": {"held_by": "1 hydrogen bond between its S and the face's H", "shortest_distances_Å": {"its S to the face's H": 2.45}, "bader_charge_of_the_bound_molecule_e": 0.01, "binding_energy_eV": {"r²SCAN+rVV10": -0.66, "rev-vdW-DF2": -0.59, "optB88-vdW": -0.77, "HSE06-D3(BJ)": -0.75, "ωB97M-V": -0.71, "spread": "0.18 eV (27%)"}, "vibrations": "calculated", "desorption": {"log10_prefactor_per_second_at_250_C": 16.3, "log10_rate_constant_per_second": {"r²SCAN+rVV10": [9.7, 10.9, 11.8], "rev-vdW-DF2": [10.5, 11.6, 12.4], "optB88-vdW": [8.4, 10.0, 11.0], "HSE06-D3(BJ)": [8.7, 10.1, 11.1], "ωB97M-V": [9.1, 10.5, 11.4], "spread": [2.1, 1.6, 1.4]}}}, "reactions": "None was found, of the sorts that are searched."}}, "inhibitor_layers": {"W(110)": {"form": "a layer of C₂H₅S and C₂H₅ from Et₂S, held by S–W bonds (Et₂S → C₂H₅S* + C₂H₅*)", "molecules_in_the_cell": 4, "molecules_per_nm2": 2.7, "height_Å": 5.3, "bonds_to_the_face_of_its_largest_fragment": {"S–W": {"for_each_molecule": 3.0, "mean_Å": 2.44}}, "share_of_the_face_hidden_from_above": 0.91, "widest_opening_from_above_Å": 0.9, "widest_opening_with_one_missing_Å": 3.6, "energy_of_adding_the_first_eV": {"r²SCAN+rVV10": -3.65, "rev-vdW-DF2": -3.19, "optB88-vdW": -3.03, "spread": "0.62 eV (17%)"}, "loss_by_heat": {"equation": "C₂H₅S* → C₂H₅* + S*", "doubts": ["Some of these results are doubtful; see the notes after them."], "reaction_energy_eV": {"r²SCAN+rVV10": -0.85, "rev-vdW-DF2": -0.72, "optB88-vdW": -0.67, "spread": "0.18 eV (21%)"}, "vibrations": "calculated and estimated", "log10_rate_of_crossing_its_top_per_molecule_per_second": {"r²SCAN+rVV10": [10.4, 10.9, 11.3], "rev-vdW-DF2": [10.4, 11.0, 11.3], "optB88-vdW": [9.9, 10.6, 11.0], "spread": [0.5, 0.4, 0.3]}, "notes_on_the_results": {"doubts": ["By r²SCAN+rVV10 at 250 °C its product mostly falls back, so its rate of crossing is an upper limit on its decomposing by this path.", "In C₂H₅S* → C₂H₅* + S* nothing was followed to the gas. Its products lie where the path ended, which may be far above their lowest places. So the molecule may decompose nearly as fast as it crosses that top.", "The layer is crowded, in that its weakest molecule gains 1.0 eV less than a lone one in r²SCAN+rVV10. Any one molecule's loss can relieve that, so a fast loss may only thin the layer."]}}, "loss_by_H₂O": {"equation": "C₂H₅S* + H₂O → C₂H₆S + OH*", "doubts": ["Some of these results are doubtful; see the notes after them."], "note": "In r²SCAN+rVV10 its top is crossed far faster than this, and the rate is set by the escape of what leaves.", "reaction_energy_with_the_by_product_adsorbed_eV": {"r²SCAN+rVV10": 0.02, "rev-vdW-DF2": 0.11, "optB88-vdW": 0.05, "spread": "0.09 eV"}, "reaction_energy_with_the_by_product_in_the_gas_eV": {"r²SCAN+rVV10": 1.75, "rev-vdW-DF2": 1.64, "optB88-vdW": 1.58, "spread": "0.17 eV (10%)"}, "the_same_with_the_product_settled_to_a_lower_form_which_the_rates_do_not_use_eV": {"r²SCAN+rVV10": 1.4, "rev-vdW-DF2": 1.27, "optB88-vdW": 1.23, "spread": "0.17 eV (12%)"}, "vibrations": "calculated", "notes_on_the_results": {"doubts": ["The layer is crowded, in that its weakest molecule gains 1.0 eV less than a lone one in r²SCAN+rVV10. Any one molecule's loss can relieve that, so a fast loss may only thin the layer."]}}}, "Si₃N₄": {"no_layer": "No layer was built, since by r²SCAN+rVV10 the whole molecule leaves within a second even at 100 °C, and no reaction that was found would leave a lasting product within an hour at 1 kPa and up to 400 °C."}}, "precursor_on_a_full_layer": {"W(110)": {"note": "These take the layer as given, though r²SCAN+rVV10 doesn't show it to stay at 150 or 250 or 350 °C.", "cell": "1.48 nm², with 144 atoms in the slab and its layer, 2×2 k-points and a cutoff of 510 eV", "whole_molecule": {"held_by": "no bond or hydrogen bond, going by distances", "shortest_distances_Å": {"its Cl to an inhibitor's H": 2.84}, "height_of_its_Hf_above_the_undisturbed_layer's_highest_heavy_atom_Å": 2.0, "bader_charge_of_the_bound_molecule_e": -0.06, "binding_energy_eV": {"r²SCAN+rVV10": -0.51, "rev-vdW-DF2": -0.45, "optB88-vdW": -0.63, "spread": "0.18 eV (35%)"}, "vibrations": "estimated", "desorption": {"log10_prefactor_per_second_at_250_C": 16.5, "log10_rate_constant_per_second": {"r²SCAN+rVV10": [11.7, 12.6, "at once"], "rev-vdW-DF2": [12.5, "at once", "at once"], "optB88-vdW": [10.3, 11.5, 12.3], "spread": [2.2, null, null]}}}}}, "precursor_on_a_layer_with_one_molecule_missing": {"W(110)": {"note": "These take the layer as given, though r²SCAN+rVV10 doesn't show it to stay at 150 or 250 or 350 °C.", "cell": "1.48 nm², with 129 atoms in the slab and its layer, 2×2 k-points and a cutoff of 510 eV", "not_searched": ["No further reaction was searched, since in the learned potential the precursor reacts freely with the face itself."], "whole_molecule": {"held_by": "bonding of its Hf to the face's W and bonding of its Cl to the face's W", "shortest_distances_Å": {"its Cl to the face's W": 2.55, "its Hf to the face's W": 2.87}, "height_of_its_Hf_above_the_undisturbed_layer's_highest_heavy_atom_Å": -1.6, "bader_charge_of_the_bound_molecule_e": -0.73, "binding_energy_eV": {"r²SCAN+rVV10": -2.4, "rev-vdW-DF2": -2.13, "optB88-vdW": -2.28, "spread": "0.27 eV (11%)"}, "vibrations": "estimated", "desorption": {"log10_prefactor_per_second_at_250_C": 18.3, "log10_rate_constant_per_second": {"r²SCAN+rVV10": [-9.5, -4.2, -0.6], "rev-vdW-DF2": [-6.4, -1.6, 1.6], "optB88-vdW": [-8.1, -3.0, 0.4], "spread": [3.1, 2.6, 2.2]}}}, "fastest_reaction_by_r²SCAN+rVV10_at_250_C": {"equation": "HfCl₄ → HfCl₃* + Cl*", "doubts": ["Some of these results are doubtful; see the notes after them."], "sort": "scission of its Hf–Cl bond", "lengths_at_its_top_Å": {"Hf–Cl, parting": 4.23}, "reaction_energy_eV": {"r²SCAN+rVV10": -2.08, "rev-vdW-DF2": -1.88, "optB88-vdW": -2.01, "spread": "0.20 eV (10%)"}, "vibrations": "from the clean face and estimated", "log10_prefactor_per_second_at_250_C": 13.1, "notes_on_the_results": {"doubts": ["By r²SCAN+rVV10 at 250 °C its product mostly falls back, so its rate rests on the assumed further step, and would be higher if that is quicker, as when its parts move apart on the metal or one of them desorbs."]}}}}, "comparison": {"about": "These are calculated steps on ideal slabs, and no forecast of whether or where a film grows, even where the methods agree. A rule that we built on such steps called 22 of 50 published cases of selective deposition rightly (44%), where always saying “no selectivity” gets 25. What follows comes from the same states as the rates above. The precursor's uptake is how often an empty site gains it for at least a second. Where the bound molecule stays that long, every collision is assumed to count, less any that a calculated saddle before that state turns back. Otherwise it's the collisions times the chance of its likeliest reaction that leaves its central atom there. It has a range where a product can fall back or carry that atom off, or where the whole molecule, if it ignored its neighbours, would fill most sites but leaves within a second, as the further step that uses that state up takes a second or no time. Where r²SCAN+rVV10 has a by-product leave within that second, its calculated exit is the further step, and gives no range. By our own criterion the inhibitor stays where a lone molecule takes the layer's form within 100 s at 100 Pa, and then can't return to the gas within a second. A form that loses an H to a metal, or an acidic one to a bare metallic nitride's N or a metal's adsorbed O (whose hop to the metal is assumed), stays instead unless it's over 0.2 eV uphill in free energy, with that H adsorbed or gone as H₂ at 0.1 Pa, and always where we lack the H's energy. The layer is then taken to be complete, unless heat removes one of its molecules, or takes one over the top of a scission on a metal (other than a β hydrogen's), within a second, which may only thin it, and the precursor then has no rate. Nor has it where a form that wouldn't last crosses such a top, or loses one of two fragments other than H, sooner than it returns to the gas. Otherwise, where no form stays the surface is taken to be clean, though a few molecules may still break there, and where only another form does, whose layer wasn't calculated, the precursor has no rate. A layer is full by our own cut-off on what a further molecule gains, and a missing molecule's site is as it was before the inhibitor came. Further bonds, cross-links and reactions of a molecule's leftover ligands are left out, and only a few sorts of loss were searched. A form that has given off a by-product is assumed not to return, though on a hydroxylated oxide it might, by taking a neighbouring OH's proton.", "the_inhibitor's_fate": {"W(110)": {"r²SCAN+rVV10": ["thins or decomposes", "thins or decomposes", "thins or decomposes"], "rev-vdW-DF2": ["thins or decomposes", "thins or decomposes", "thins or decomposes"], "optB88-vdW": ["thins or decomposes", "thins or decomposes", "thins or decomposes"]}, "Si₃N₄": {"r²SCAN+rVV10": ["doesn't stay", "doesn't stay", "doesn't stay"], "rev-vdW-DF2": ["doesn't stay", "doesn't stay", "doesn't stay"], "optB88-vdW": ["doesn't stay", "doesn't stay", "doesn't stay"], "HSE06-D3(BJ)": ["doesn't stay", "doesn't stay", "doesn't stay"], "ωB97M-V": ["doesn't stay", "doesn't stay", "doesn't stay"]}}, "log10_of_the_precursor's_uptake_on_W(110)_over_that_on_Si₃N₄": {"without the inhibitor": {"r²SCAN+rVV10": [0.0, 0.0, 0.0], "rev-vdW-DF2": [0.0, 0.0, 0.0], "optB88-vdW": [0.0, 0.0, 0.0], "spread": [0.0, 0.0, 0.0]}}, "at_250_C": {"the inhibitor": "By r²SCAN+rVV10, on W(110) the inhibitor thins or decomposes, and on Si₃N₄ it doesn't stay. On W(110) heat breaks up a better-held molecule of the layer in very roughly 10^-11 s (C₂H₅S* → C₂H₅* + S*, -0.9 eV), though its fragments may rejoin. What that leaves can differ from the calculated gap.", "without the inhibitor": "By r²SCAN+rVV10, on W(110) the precursor binds by 3.1 eV and stays, and is assumed to be taken up at every collision, which is an upper limit, as any barrier on its way in is left out. On Si₃N₄ the precursor binds by 2.1 eV and stays, and is assumed to be taken up at every collision, which is an upper limit, as any barrier on its way in is left out. Its calculated uptake is within tenfold on the two by all 3 methods. It's over 1 s⁻¹ on both by all 3 methods."}}}